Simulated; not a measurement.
{"formula": "Be2C", "space_group": "Fm-3m", "property": "relaxed structure and ground state", "method": {"name": "SCAN", "program": "VASP 6.6.1", "in_general": "The crystal is relaxed with density functional theory in VASP, a plane-wave PAW code, using SCAN, a meta-GGA functional, with spin. DFT starts from a learned potential's guess (PET-MAD or PET-OMat) where that lies near the starting structure, and from the starting structure too where the guess goes far. A few collinear magnetic orders are tried wherever a moment survives, and the relaxation keeps the starting symmetry unless such an order lowers it. All this is at 0 K, for perfectly ordered crystals, without zero-point energy, spin–orbit coupling, a Hubbard U or long-range dispersion forces. VASP gives the energies, forces and stresses, and our own optimiser moves the atoms and the cell, with the stress corrected for the finite cutoff."}, "structure": {"cell": {"a": 4.315}, "sites": [["Be", "8c", 0.25, 0.25, 0.25], ["C", "4a", 0, 0, 0]], "relaxed_in": "SCAN", "starting_structure": "a measured one from the Crystallography Open Database", "before_relaxation": {"space_group": "Fm-3m", "cell": {"a": 4.33}, "sites": [["Be", "8c", 0.25, 0.25, 0.25], ["C", "4a", 0, 0, 0]]}}, "values": {"volume_Å3_per_atom": 6.7, "density_g_per_cm3": 2.48, "formation_energy_eV_per_atom": -0.31, "band_gap_eV": 1.5, "least_direct_gap_eV": 4.63, "magnetic_order": "none"}, "measured": ["Measured at an unlisted temperature: a = 4.330 Å (Wyckoff, Crystal Structures, volume 1, 1963; COD 9009053). The relaxed volume is 1.0% smaller."], "notes_on_the_results": {"notes": ["Relaxed Be₂C: space group Fm-3m, 3 atoms in the primitive cell, 6.70 Å³ per atom, 2.48 g/cm³", "Neighbours: Be has 4 C at 1.87 Å [BeC₄ tetrahedron]. C has 8 Be at 1.87 Å [CBe₈ cube]. The shortest Be–Be distance is 2.16 Å.", "Formation energy: −0.310 eV per atom, from hcp Be (space group P6_3/mmc) and graphite (space group P6_3/mmc).", "Magnetism: no moments survive from a start with parallel spins.", "Band gap (SCAN): 1.50 eV, indirect, from Γ to X. The least direct gap is 4.63 eV, at Γ."]}, "run_times": {"this_calculation": ["VASP, SCAN single point, 2 runs (3 atoms): 8 s (10×10×10 k-mesh) and 11 s (6×6×6 k-mesh, spin-polarised, light settings) on 4 vCPUs.", "The learned potential PET-OMat, finite-difference Hessian to precondition DFT's relaxation (3 atoms): 12 s on 4 vCPUs (AMD EPYC).", "VASP, SCAN relaxation (3 atoms, 6×6×6 k-mesh, 3 steps): 21 s on 4 vCPUs (Intel Xeon).", "VASP, SCAN single point with band energies (3 atoms, 432 k-points, bands at 142 k-points): 41 s on 4 vCPUs (Intel Xeon).", "Together these used 6.2 vCPU-minutes."]}}